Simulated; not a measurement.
{"formula": "Sr3CoInO6", "space_group": "R-3c", "property": "infrared spectrum", "method": {"name": "r²SCAN+U (U = 2.3 eV on Co), from the harmonic vibrations at Γ and the Born charges", "program": "dft", "known_error": "In our tests of r²SCAN on 200 measured infrared and Raman lines of 41 crystals, half of the frequencies were within 1.6% and nine in ten within 7%, soft ones worst, but no intensity was compared with a measurement."}, "notes": ["By symmetry, the optical modes are 4A1g + 10Eg, seen in Raman spectra alone; 6A2u + 11Eu, seen in infrared spectra alone; and 5A1u + 6A2g, seen in neither.", "Only a few kinds of bond are examined in naming a mode's motion, so it may also stretch others.", "The lines are at their harmonic, transverse frequencies. Stability away from Γ wasn't calculated. Intensities are areas, averaged over directions and for a mole of the formula as it's written. A relative one has the largest as 100, and is null where symmetry forbids the line. Brackets give the direction of the field that is absorbed. Only the main shares of the kinetic energy are given.", "The remaining notes are on the crystal's structure and ground state.", "In a compound of low-spin Fe, Co or Ni without moments, the gap in r²SCAN+U can be too wide as well as too narrow."], "values": {"infrared_active_lines": 17, "strongest_line_cm-1": 474, "its_intensity_km_per_mol": 1453, "total_intensity_km_per_mol": 6175, "highest_polar_longitudinal_frequency_cm-1": 596, "lines": [{"frequency_cm-1": 109, "symmetry": "Eg", "relative_intensity": null, "raman_active": true, "kinetic_energy": "In 62%, Sr 30%"}, {"frequency_cm-1": 122, "symmetry": "A2g", "relative_intensity": null, "raman_active": false, "kinetic_energy": "Sr 96%"}, {"frequency_cm-1": 122, "symmetry": "A1g", "relative_intensity": null, "raman_active": true, "kinetic_energy": "Sr 98%"}, {"frequency_cm-1": 127, "symmetry": "Eg", "relative_intensity": null, "raman_active": true, "kinetic_energy": "Sr 94%"}, {"frequency_cm-1": 127, "symmetry": "Eu (⊥ c)", "relative_intensity": 0, "raman_active": false, "kinetic_energy": "Sr 97%"}, {"frequency_cm-1": 132, "symmetry": "A2u (∥ c)", "relative_intensity": 0, "raman_active": false, "kinetic_energy": "Sr 93%"}, {"frequency_cm-1": 139, "symmetry": "A2u (∥ c)", "relative_intensity": 5, "raman_active": false, "kinetic_energy": "Sr 53%, In 28%"}, {"frequency_cm-1": 164, "symmetry": "A2g", "relative_intensity": null, "raman_active": false, "kinetic_energy": "Sr 70%, In 27%"}, {"frequency_cm-1": 166, "symmetry": "Eg", "relative_intensity": null, "raman_active": true, "kinetic_energy": "Sr 92%"}, {"frequency_cm-1": 167, "symmetry": "Eu (⊥ c)", "relative_intensity": 0, "raman_active": false, "kinetic_energy": "Sr 46%, In 40%"}, {"frequency_cm-1": 176, "symmetry": "Eu (⊥ c)", "relative_intensity": 8, "raman_active": false, "kinetic_energy": "Sr 58%, In 29%"}, {"frequency_cm-1": 178, "symmetry": "A1u", "relative_intensity": null, "raman_active": false, "kinetic_energy": "Sr 98%"}, {"frequency_cm-1": 201, "symmetry": "Eu (⊥ c)", "relative_intensity": 26, "raman_active": false, "kinetic_energy": "Co 48%, O 41%", "motion": "shifts CoO₆ groups"}, {"frequency_cm-1": 206, "symmetry": "Eg", "relative_intensity": null, "raman_active": true, "kinetic_energy": "Sr 81%"}, {"frequency_cm-1": 211, "symmetry": "Eu (⊥ c)", "relative_intensity": 68, "raman_active": false, "kinetic_energy": "Sr 37%, O 30%, Co 29%", "motion": "shifts CoO₆ groups"}, {"frequency_cm-1": 220, "symmetry": "A2g", "relative_intensity": null, "raman_active": false, "kinetic_energy": "In 43%, O 38%, Sr 19%"}, {"frequency_cm-1": 234, "symmetry": "A2g", "relative_intensity": null, "raman_active": false, "kinetic_energy": "O 69%, In 16%", "motion": "turns CoO₆ groups"}, {"frequency_cm-1": 240, "symmetry": "A1g", "relative_intensity": null, "raman_active": true, "kinetic_energy": "O 98%", "motion": "turns CoO₆ groups"}, {"frequency_cm-1": 280, "symmetry": "A1u", "relative_intensity": null, "raman_active": false, "kinetic_energy": "Co 52%, O 47%", "motion": "shifts CoO₆ groups"}, {"frequency_cm-1": 281, "symmetry": "A2u (∥ c)", "relative_intensity": 7, "raman_active": false, "kinetic_energy": "O 94%", "motion": "bends CoO₆ groups"}, {"frequency_cm-1": 293, "symmetry": "Eg", "relative_intensity": null, "raman_active": true, "kinetic_energy": "O 98%", "motion": "turns CoO₆ groups"}, {"frequency_cm-1": 298, "symmetry": "A2u (∥ c)", "relative_intensity": 69, "raman_active": false, "kinetic_energy": "O 45%, In 35%, Co 17%"}, {"frequency_cm-1": 310, "symmetry": "A1u", "relative_intensity": null, "raman_active": false, "kinetic_energy": "O 92%", "motion": "bends CoO₆ groups"}, {"frequency_cm-1": 317, "symmetry": "Eg", "relative_intensity": null, "raman_active": true, "kinetic_energy": "O 89%", "motion": "turns CoO₆ groups"}, {"frequency_cm-1": 370, "symmetry": "Eu (⊥ c)", "relative_intensity": 0, "raman_active": false, "kinetic_energy": "O 97%", "motion": "bends CoO₆ groups"}, {"frequency_cm-1": 389, "symmetry": "Eu (⊥ c)", "relative_intensity": 2, "raman_active": false, "kinetic_energy": "O 87%", "motion": "bends CoO₆ groups"}, {"frequency_cm-1": 401, "symmetry": "Eg", "relative_intensity": null, "raman_active": true, "kinetic_energy": "O 99%", "motion": "bends CoO₆ groups"}, {"frequency_cm-1": 406, "symmetry": "Eu (⊥ c)", "relative_intensity": 11, "raman_active": false, "kinetic_energy": "O 82%, Co 18%", "motion": "bends CoO₆ groups"}, {"frequency_cm-1": 435, "symmetry": "Eg", "relative_intensity": null, "raman_active": true, "kinetic_energy": "O 99%", "motion": "bends CoO₆ groups"}, {"frequency_cm-1": 446, "symmetry": "Eu (⊥ c)", "relative_intensity": 5, "raman_active": false, "kinetic_energy": "O 97%", "motion": "bends CoO₆ groups"}, {"frequency_cm-1": 451, "symmetry": "A2u (∥ c)", "relative_intensity": 73, "raman_active": false, "kinetic_energy": "Co 56%, O 41%", "motion": "stretches Co–O antisymmetrically"}, {"frequency_cm-1": 464, "symmetry": "A2g", "relative_intensity": null, "raman_active": false, "kinetic_energy": "O 90%", "motion": "bends CoO₆ groups"}, {"frequency_cm-1": 473, "symmetry": "Eg", "relative_intensity": null, "raman_active": true, "kinetic_energy": "O 100%", "motion": "stretches Co–O antisymmetrically"}, {"frequency_cm-1": 474, "symmetry": "Eu (⊥ c)", "relative_intensity": 100, "raman_active": false, "kinetic_energy": "O 60%, Co 38%", "motion": "stretches Co–O antisymmetrically"}, {"frequency_cm-1": 483, "symmetry": "A1u", "relative_intensity": null, "raman_active": false, "kinetic_energy": "O 68%, Co 32%", "motion": "stretches Co–O antisymmetrically"}, {"frequency_cm-1": 492, "symmetry": "A2u (∥ c)", "relative_intensity": 15, "raman_active": false, "kinetic_energy": "O 93%", "motion": "bends CoO₆ groups"}, {"frequency_cm-1": 502, "symmetry": "Eg", "relative_intensity": null, "raman_active": true, "kinetic_energy": "O 99%", "motion": "stretches Co–O antisymmetrically"}, {"frequency_cm-1": 505, "symmetry": "A1g", "relative_intensity": null, "raman_active": true, "kinetic_energy": "O 100%", "motion": "bends CoO₆ groups"}, {"frequency_cm-1": 520, "symmetry": "Eu (⊥ c)", "relative_intensity": 36, "raman_active": false, "kinetic_energy": "O 76%, Co 22%", "motion": "stretches Co–O antisymmetrically"}, {"frequency_cm-1": 556, "symmetry": "A2g", "relative_intensity": null, "raman_active": false, "kinetic_energy": "O 100%", "motion": "stretches Co–O symmetrically"}, {"frequency_cm-1": 560, "symmetry": "A1u", "relative_intensity": null, "raman_active": false, "kinetic_energy": "O 93%", "motion": "bends CoO₆ groups"}, {"frequency_cm-1": 585, "symmetry": "A1g", "relative_intensity": null, "raman_active": true, "kinetic_energy": "O 100%", "motion": "stretches Co–O symmetrically"}]}, "structure": {"cell": {"a": 9.592, "c": 11.058}, "sites": [["Sr", "18e", 0.3684, 0, 0.25], ["Co", "6b", 0, 0, 0], ["In", "6a", 0, 0, 0.25], ["O", "36f", 0.0208, 0.171, 0.3911]], "relaxed_in": "r²SCAN+U (U = 2.3 eV on Co)", "starting_structure": "a guess, made by putting other elements into another crystal's structure, and relaxing or resizing it with learned potentials"}, "ground_state": {"method": "r²SCAN+U", "program": "dft", "energy_above_hull_meV_per_atom": 0, "magnetic_order": "none"}, "notes_on_the_results": {"notes": ["The Born charges, as means over directions and each element's atoms, are 2.58 for Sr, 1.89 for Co, 2.97 for In and −2.10 for O. A line's dipole needn't follow from the mean Born charges, since their principal values run from 1.58 to 2.50 for Co, from 2.21 to 4.48 for In and from −2.68 to −1.57 for O."]}, "run_times": {"this_property": ["r²SCAN+U DFPT Γ-point phonons, permittivity and Born charges with their ground state (22 atoms, 32 k-points, further k-points of its own for the field's response): 26 s on 16 vCPUs (AMD EPYC)."]}}